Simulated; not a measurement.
{"step": "NH* + O* → OH* + N*", "face": "Cu(111)", "about": "Part of a network of reactions for the thermal atomic layer deposition of Cu on itself. The slab was cut from the crystal at rev-vdW-DF2's lattice (a = 3.608 Å), and is 6.2 Å thick, with its lowest 50% of atoms held. In rev-vdW-DF2's tests of this slab with Cl, CO and an adatom, a finer k-mesh than the energies' moved an energy of adsorption by up to 0.02 eV (1.4%), a wider cell (where the site was the same) by 0.03 eV (2.2%), and more held layers by 0.04 eV (3.0%), where the percentages are of those energies' mean size.", "method": "Plane-wave PAW DFT in our DFT code. rev-vdW-DF2 made the structures and vibrations, from starts that learned potentials proposed, and r²SCAN+rVV10, optB88-vdW and RPBE are single points on those structures. optB88-vdW is close kin to rev-vdW-DF2, so their agreement shows little, and RPBE has no dispersion, so it binds large fragments too weakly. A star marks what is adsorbed. Each fragment is alone in its cell on a clean face, where a film that grows is crowded and rough. Energies are electronic, with no zero-point energy unless they say so. The slab is Cu64, with its lowest 32 atoms held, in a cell of 0.90 nm² by 22.5 Å, with a dipole correction. Its k-mesh is 2×2 shifted for structures and 4×4 shifted for energies, which are extrapolated from a Gaussian smearing of 0.2 eV. Each energy had a search for lower electronic states. rev-vdW-DF2's also tested for a magnet, and the other methods have spin only where it found one. Wavenumbers are with the slab held still, so by the reduced mass the stretch of a bond to one of its atoms is too low, by up to about half where that atom is much the lighter. Reactants and products are each at their lowest found, and apart, from runs that aren't among those timed here. Atoms count as bonded within 1.22 times the sum of their covalent radii plus 0.1 Å, and hollows of different stacking aren't told apart.", "search": "The learned potential PET-MAD began 18 scans and 40 guesses with the bonds half made, and refined the lowest, which it also tried at 24 other places. Another learned potential climbed from 32 copies of the lowest tops. DFT tried 2 of the lowest paths, and a lower one may exist. Moves between sites and conformers are taken to be faster than the step. One calculator jumped between all these structures, which is the likely cause of any warning on its trajectory's energy.", "known_errors": ["Against 15 barriers of small molecules on Ru, Rh, Ir and NiAl, derived from measurements (three are those of functionals that match molecular beams, one of them RPBE), the mean absolute error was 0.41 eV (46% of the mean size) in rev-vdW-DF2, 0.50 (55%) in r²SCAN+rVV10, 0.35 (39%) in optB88-vdW and 0.16 (18%) in RPBE. On average rev-vdW-DF2 put the 7 from the gas 0.56 eV (77%) too low, the 5 splittings on the surface 0.29 eV (31%) too low and the 3 recombinations 0.28 eV (22%) too high. In rev-vdW-DF2, 29 differences between them of over 0.2 eV (0.87 on average) were 58% off, and 86% had the right sign. So rev-vdW-DF2 missed our pass mark (0.2 eV and 25%, with differences under 50% off and 85% right in sign). RPBE met it. Trends between faces are barely tested. No measured case had a halogen, a precursor or a large ligand, or was on Mo or a silicide.", "A random 162 steps were searched again on PET-MAD alone, about three times as hard and from another seed. In rev-vdW-DF2 its top was over 0.1 eV lower (about 14% of a typical barrier) in 24, and that much higher in 11. Only 10 of the lower ones were converged saddles that lead to the products, and those were at most 0.5 eV lower.", "As a test of the program alone, VASP made r²SCAN+rVV10 single points on the same structures for 1099 steps of smaller fragments without spin. Its barriers differed from our DFT code's by a mean 0.004 eV (0.6% of their mean size), and by at most 0.03."], "outcome": "The top is a saddle that was converged on DFT's forces, with a negative curvature along its mode. DFT relaxations from its two sides gave the structures before and after it. Those could stop at 0.05 eV/Å, so either may be a shelf and no true minimum.", "top_above_the_reactants_eV": {"rev-vdW-DF2": 1.52, "r²SCAN+rVV10": 1.65, "optB88-vdW": 1.55, "RPBE": 1.5, "range": "0.15 eV, 10% of their mean size (0.13 eV without RPBE)"}, "reaction_energy_eV": {"rev-vdW-DF2": 0.68, "r²SCAN+rVV10": 0.68, "optB88-vdW": 0.69, "RPBE": 0.69, "range": "0.01 eV, 1% of their mean size (0.01 eV without RPBE)", "signs": "agree"}, "rates": {"about": "By transition-state theory, at kT/h over the highest in free energy of the top and the two sides, with no tunnelling, diffusion or count of equivalent paths. Where two fragments meet, a constant is per site, and is to be multiplied by both coverages. The adsorbate's atoms vibrate harmonically on a rigid slab, with imaginary modes and those under 50 cm⁻¹ raised to that, which understates the entropy of what is loosely bound.", "°C": [200, 300, 400], "forward": {"rev-vdW-DF2_zero_point_change_to_the_top_eV": -0.14, "rev-vdW-DF2_prefactor_over_the_top_at_300_°C_per_s": "1.1e+13", "log10_rate_constant_per_s": {"rev-vdW-DF2": [-1.7, 0.9, 2.8], "r²SCAN+rVV10": [-3.1, -0.2, 1.8], "optB88-vdW": [-2.0, 0.6, 2.5], "RPBE": [-1.4, 1.1, 3.0], "range": [1.7, 1.3, 1.2], "range_without_RPBE": [1.4, 1.1, 1.0]}}, "backward": {"rev-vdW-DF2_zero_point_change_to_the_top_eV": -0.12, "rev-vdW-DF2_prefactor_over_the_top_at_300_°C_per_s": "5.0e+12", "log10_rate_constant_per_s": {"rev-vdW-DF2": [5.1, 6.4, 7.4], "r²SCAN+rVV10": [3.7, 5.3, 6.4], "optB88-vdW": [4.9, 6.2, 7.2], "RPBE": [5.4, 6.7, 7.6], "range": [1.7, 1.4, 1.2], "range_without_RPBE": [1.4, 1.1, 1.0]}}}, "in_rev-vdW-DF2": {"apart": {"NH*": "N to 3 Cu", "O*": "O to 3 Cu", "N*": "N to 3 Cu", "OH*": "O to 3 Cu"}, "along_the_path": {"before": {"eV_against_the_top_on_the_structures_mesh": -1.1, "parting_N1–H2_Å": 1.03, "forming_H2–O3_Å": 3.09, "bonded": "N to 3 Cu; O to 3 Cu"}, "top": {"eV_against_the_top_on_the_structures_mesh": 0.0, "parting_N1–H2_Å": 1.33, "forming_H2–O3_Å": 1.24, "bonded": "N to 3 Cu; O to 3 Cu"}, "after": {"eV_against_the_top_on_the_structures_mesh": -0.81, "parting_N1–H2_Å": 4.04, "forming_H2–O3_Å": 0.97, "bonded": "N to 3 Cu; O to 3 Cu"}}, "at_the_top": {"bonds_to_the_slab_Å": {"N1–Cu(s)": [1.86, 1.87, 1.96], "O3–Cu(s)": [1.94, 1.97, 2.12]}, "own_bonds_Å": {"N1–H2": 1.33, "H2–O3": 1.24}, "bader_charge_e": -1.53, "bader_charges_e": {"N1": -1.02, "H2": 0.53, "O3": -1.03}, "work_function_eV": {"clean": 5.02, "with_it": 5.39}, "d_band_centre_of_the_bonded_atoms_when_clean_eV": -2.44, "largest_move_of_a_slab_atom_Å": 0.2, "wavenumbers_cm-1": "1550i 237 310 402 417 442 601 1090 1377", "structure_Å": "N1 0.00 0.00 1.15; H2 0.69 -1.05 1.60; O3 1.29 -2.10 1.32; Cu(s) 1.27 0.85 0.06; Cu(s) -0.21 -1.52 -0.07; Cu(s) -1.39 0.79 0.19; Cu(s) 2.59 -1.42 0.07; Cu(s) 1.19 -3.68 0.15"}}, "run_times": ["a search for a fragment's poses with the learned potential PET-MAD (66 atoms): 97 s on 16 vCPUs (Intel Xeon).", "a search for a step's saddles with the learned potential PET-MAD (67 atoms): 240 s on 16 vCPUs (AMD EPYC).", "rev-vdW-DF2 search for a saddle and its ends in our DFT code, with the learned potential PET-MAD choosing the steps (67 atoms): 1,265 s on 16 vCPUs (AMD EPYC).", "rev-vdW-DF2 relaxation of a slab in our DFT code (64 atoms): 33 s on 16 vCPUs (AMD EPYC).", "rev-vdW-DF2 single point on a slab in our DFT code, with a search for lower electronic states, 3 runs (64 to 67 atoms): 61 to 391 s each on 16 vCPUs (AMD EPYC, Intel Xeon).", "r²SCAN+rVV10 single point on a slab in our DFT code, with a search for lower electronic states, 2 runs (64 to 67 atoms): 156 to 221 s each on 16 vCPUs (AMD EPYC, Intel Xeon).", "optB88-vdW single point on a slab in our DFT code, with a search for lower electronic states, 2 runs (64 to 67 atoms): 51 to 52 s each on 16 vCPUs (AMD EPYC).", "RPBE single point on a slab in our DFT code, with a search for lower electronic states, 2 runs (64 to 67 atoms): 42 to 59 s each on 16 vCPUs (AMD EPYC).", "searches for saddles and their ends with a learned potential, and not DFT (67 atoms): 12 s on one shared H100.", "rev-vdW-DF2 force constants of an adsorbate by finite differences in our DFT code (67 atoms): 230 s on 16 vCPUs (AMD EPYC)."]}